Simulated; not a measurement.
{"formula": "LaAs", "space_group": "Fm-3m", "property": "band gap", "method": {"name": "HSE06, without phonons or spin–orbit coupling", "program": "dft", "known_error": "In our tests HSE06 closed several narrow gaps, of up to 0.3 eV, and an optical one of 0.75 eV. A zero can also be false where the real crystal has a lower symmetry."}, "caution": "The crystal's structure or ground state is in some doubt; see the notes after the results.", "values": {"band_gap_eV": 0.0}, "structure": {"cell": {"a": 6.176}, "sites": [["La", "4a", 0, 0, 0], ["As", "4b", 0.5, 0.5, 0.5]], "relaxed_in": "r²SCAN+rVV10", "starting_structure": "a measured one from the Crystallography Open Database"}, "ground_state": {"method": "r²SCAN+rVV10", "program": "dft", "energy_above_hull_meV_per_atom": 0, "band_gap_eV": 0.0, "magnetic_order": "none"}, "notes_on_the_results": {"notes": ["The bands touch, cross or nearly do, so any gap is under 0.05 eV.", "The band edges aren't followed once the gap has closed, so how far the bands overlap or have crossed is unknown.", "The remaining notes are on the crystal's structure and ground state.", "The ground state's bands, in r²SCAN+rVV10, touch or overlap only slightly, and that functional can close a real gap."]}, "run_times": {"this_property": ["HSE06 single point with band energies (2 atoms, 6×6×6 k-mesh, bands at 1 k-point): 8 s on 16 vCPUs (Intel Xeon)."]}}